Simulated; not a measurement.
{"film": "amorphous InGaZnO₄ (cooled at 3 K/ps)", "defect": "an oxygen vacancy", "method": "Plane-wave PAW DFT in VASP 6.6.1, with the potentials In_d, Ga_d_GW, Zn, O and H, at 450 eV, in a periodic amorphous cell of about 72 metal atoms, made self-consistent at the one k-point (¼, ¼, ¼). Each run begins with a rough one in PBEsol, which in a charged cell gives a BRMIX warning, as it starts from neutral atoms. Every run is a single point at a structure that r²SCAN relaxed in our DFT code, in a cell that a learned potential had quenched. A defect's structure is a minimum from a search about one site. It needn't be the lowest there, nor its charge the stable one. The cell has one defect for about 100 O, and a uniform background cancels any charge. Its O are matched to the perfect film's by the least movement, which also names any vacant site, and a distance from the defect is from the nearest of that site and its H. The O K edge is the absorption of X-rays by one O's 1s electron, in the dipole approximation, as the mean of three polarisations. The cell is made self-consistent, without spin, with a whole 1s electron or half of one taken from that O and from the cell, in the meta-GGA r²SCAN or LAK. With that density held, the empty levels are found at four special k-points. A line's energy is its level, plus the cost in total energy of the whole hole in the same functional, plus one constant for each method, which puts crystalline ZnO's highest peak at 537.6 eV, the median of seven published spectra, which span 1.1 eV. Lines are Gaussians, 1 eV wide at half height, and there are no vibrations or excitations of a second electron. Everything is for 528 to 548 eV. The edge is where the cross-section first reaches 0.25 Mb, the mean energy is weighted by it, and a peak is a maximum that stands out by 3% of the highest. An initial-state shift is the depth of r²SCAN's 1s level with no hole, less the mean in the perfect cell. For that, the levels of the half of the atoms that lie furthest from the defect are aligned with the perfect cell's. The O is the hydroxyl's, or at a vacancy the one within 4 Å whose level the vacancy changes most, up or down. It's compared with the O at the same site of the perfect film. A film's spectrum would be the mean over all its O. In, Ga and Zn count as bonded to O within 2.65, 2.35 and 2.5 Å, and to H within 2.45, 2.2 and 2.25, and H to O within 1.3.", "film's_making": "The film is modelled by 8 cubic, periodic and stoichiometric cells of 168 atoms, with no surface and no hydrogen of their own. A learned potential cooled each from a melt, at 3 K/ps from 1,900 to 700 K, at no pressure. r²SCAN relaxed the cells to zero pressure, though a cube keeps a shear stress of about 1 GPa, and aged them: it put a vacancy (neutral, and +2) or a proton at each O, or a hydride beside each metal atom, relaxed, undid that and relaxed again, and kept any form that was over 0.04 eV lower with no O–O or metal–metal bond. A wider search can still find lower ones. A sputtered or ALD film isn't made so, and its structure may differ.", "known_errors": "At three sites in r²SCAN with a whole hole, a 3×3×3 mesh in place of the four k-points changed the cross-section by 1% on average, and moved the edge and peaks by at most 0.1 eV, though a faint peak can come or go. No larger cell was tried, and no second code has repeated a spectrum.", "lab_check": "Six measured peaks of crystalline β-Ga₂O₃, In₂O₃ and Mg(OH)₂ were compared with our nearest ones. On the scale that we had fixed beforehand, from the highest peaks of ZnO and MgO, r²SCAN's with a whole hole were 1.0 eV off on average, or 30% of the peaks' spacing, which misses our bar of 15%. That matched different peaks of MgO, so after seeing the spectra we set the scale here on ZnO alone. On it the miss is 0.5 eV (15%) with a whole hole in either functional, which is no fresh test. Half a hole does as well on the oxides, but gives no separate first peak in the hydroxide. The heights weren't checked, and we found no measured spectrum of a film like these or of a defect.", "series": "O K edges: oxygen vacancies in amorphous InGaZnO₄ (cooled at 3 K/ps)", "cell": {"name": "cell 3, site 111", "atoms_with_no_defect": "In24 Ga24 Zn24 O96", "side_Å": 12.85, "film's_density_g/cm³": 5.88}, "charge": "0", "metals_about_the_vacant_site_in_the_perfect_film": "InGaZn2", "atoms_within_4_Å_of_the_defect_or_described_below,_by_their_numbers_in_this_cell,_xyz_in_Å": "the vacant site: 0.00 0.00 0.00; Zn 63: 1.15 -0.54 0.67; Zn 55: -0.38 -1.15 -1.23; In 10: -1.28 -1.24 1.47; O 135: -1.19 0.56 -2.05; O 97: 2.62 0.41 -0.19; Ga 26: 0.08 2.03 -1.73; O 104: 1.69 -2.15 -0.45; O 76: -1.68 -2.33 -0.43; O 109: -2.73 0.81 0.86; Ga 35: -2.81 0.92 -1.06; O 162: -1.37 2.81 -0.77; Ga 33: 2.44 2.07 0.49; O 80: 1.26 2.92 -0.60; O 152: -0.61 -0.11 3.21; O 83: 2.03 -1.06 2.34; Zn 53: -0.02 1.64 2.88; O 106: 1.82 2.08 2.23; O 134: 0.06 -2.03 -2.94; O 75: 1.30 0.95 -3.19; O 123: 0.05 -2.89 2.47; Zn 48: 1.33 -3.42 1.02; O 131: -1.18 3.11 2.06; In 4: 3.67 -1.27 -0.79", "about_this_form": ["In r²SCAN this form's highest filled level lies 0.3 to 0.7 eV under the conduction edge. ", "The film doesn't go back once this defect is undone, so its changes include a lasting rearrangement."], "O": "atom 135", "is": "the most changed O within 4 Å", "neighbours_(and_how_many_O_each_metal_has)": "Ga at 1.93 Å (4 O), Ga at 1.98 Å (5 O), Zn at 2.06 Å (4 O), In at 2.33 Å (6 O)", "from_the_defect_Å": 2.44, "in_the_perfect_film": "Ga at 1.89 Å (5 O), Ga at 2.04 Å (5 O), Zn at 2.10 Å (4 O), In at 2.23 Å (6 O)", "moved_from_there_Å": 0.41, "initial-state_shift_in_r²SCAN_eV": 0.86, "of_which_the_change_from_the_perfect_film_eV": 0.73, "absorption_in_the_perfect_film": {"cross-section_in_Mb_at_every_0.5_eV_from_528_eV": {"r²SCAN, whole hole": "0.00 0.00 0.00 0.00 0.00 0.00 0.02 0.06 0.14 0.29 0.60 1.04 1.29 1.12 0.93 0.86 0.73 0.63 0.71 0.78 0.76 0.68 0.62 0.60 0.61 0.62 0.57 0.51 0.50 0.46 0.39 0.35 0.34 0.34 0.33 0.32 0.34 0.38 0.40 0.39 0.38", "r²SCAN, half a hole": "0.00 0.00 0.00 0.00 0.00 0.02 0.05 0.09 0.17 0.31 0.54 0.82 1.07 1.20 1.16 0.98 0.77 0.76 0.93 1.03 0.93 0.80 0.74 0.75 0.80 0.78 0.72 0.72 0.65 0.55 0.49 0.45 0.44 0.41 0.37 0.37 0.40 0.44 0.45 0.45 0.45", "LAK, whole hole": "0.00 0.00 0.00 0.00 0.00 0.00 0.02 0.07 0.14 0.29 0.61 1.04 1.25 1.08 0.90 0.84 0.74 0.66 0.71 0.74 0.69 0.62 0.58 0.57 0.58 0.59 0.55 0.49 0.49 0.46 0.39 0.35 0.33 0.33 0.32 0.31 0.33 0.38 0.41 0.39 0.38"}, "peaks_in_eV_(and_Mb)": {"r²SCAN, whole hole": "534.0 (1.29), 537.6 (0.79)", "r²SCAN, half a hole": "534.6 (1.21), 537.5 (1.03), 540.2 (0.80)", "LAK, whole hole": "534.0 (1.25), 537.4 (0.74)"}, "edge_eV": {"r²SCAN, whole hole": 532.41, "r²SCAN, half a hole": 532.31, "LAK, whole hole": 532.4}, "mean_energy_eV": {"r²SCAN, whole hole": 538.63, "r²SCAN, half a hole": 538.92, "LAK, whole hole": 538.64}}, "absorption_with_the_defect": {"cross-section_in_Mb_at_every_0.5_eV_from_528_eV": {"r²SCAN, whole hole": "0.00 0.00 0.00 0.00 0.00 0.00 0.01 0.05 0.15 0.34 0.75 1.28 1.45 1.27 0.96 0.68 0.61 0.65 0.63 0.56 0.59 0.70 0.69 0.60 0.54 0.53 0.53 0.52 0.49 0.45 0.40 0.37 0.35 0.34 0.33 0.32 0.31 0.30 0.30 0.31 0.33", "r²SCAN, half a hole": "0.00 0.00 0.00 0.00 0.00 0.01 0.04 0.10 0.18 0.38 0.71 1.05 1.32 1.44 1.25 0.99 0.85 0.75 0.66 0.65 0.79 0.88 0.82 0.74 0.70 0.70 0.68 0.65 0.61 0.55 0.50 0.45 0.44 0.42 0.41 0.37 0.35 0.34 0.34 0.36 0.36", "LAK, whole hole": "0.00 0.00 0.00 0.00 0.00 0.00 0.01 0.06 0.17 0.37 0.81 1.29 1.39 1.21 0.91 0.65 0.60 0.65 0.63 0.54 0.55 0.64 0.61 0.54 0.51 0.51 0.52 0.51 0.49 0.44 0.39 0.36 0.35 0.34 0.33 0.33 0.31 0.30 0.30 0.31 0.33"}, "peaks_in_eV_(and_Mb)": {"r²SCAN, whole hole": "533.9 (1.45), 538.7 (0.72)", "r²SCAN, half a hole": "534.4 (1.44), 538.5 (0.88)", "LAK, whole hole": "533.8 (1.41), 536.6 (0.66), 538.6 (0.64)"}, "edge_eV": {"r²SCAN, whole hole": 532.31, "r²SCAN, half a hole": 532.22, "LAK, whole hole": 532.26}, "mean_energy_eV": {"r²SCAN, whole hole": 538.36, "r²SCAN, half a hole": 538.55, "LAK, whole hole": 538.34}}, "change_from_the_perfect_film_eV": {"edge": {"r²SCAN, whole hole": -0.1, "r²SCAN, half a hole": -0.09, "LAK, whole hole": -0.14}, "mean energy": {"r²SCAN, whole hole": -0.27, "r²SCAN, half a hole": -0.37, "LAK, whole hole": -0.3}}, "run_times": ["r²SCAN ground state, with core levels and field gradients, in VASP, 2 runs (167 to 168 atoms): 621 to 847 s each on 16 vCPUs (AMD EPYC, Intel Xeon).", "r²SCAN single point with a core hole, and its absorption at that density, in VASP, 2 runs (167 to 168 atoms): 1,435 to 2,682 s each on 16 vCPUs (AMD EPYC, Intel Xeon).", "r²SCAN single point with half a core hole, and its absorption at that density, in VASP, 2 runs (167 to 168 atoms): 2,686 to 2,877 s each on 16 vCPUs (AMD EPYC, Intel Xeon).", "LAK single point with a core hole, and its absorption at that density, in VASP, 2 runs (167 to 168 atoms): 1,688 to 2,294 s each on 16 vCPUs (AMD EPYC, Intel Xeon).", "LAK ground state, with core levels and field gradients, in VASP, 2 runs (167 to 168 atoms): 714 to 971 s each on 16 vCPUs (AMD EPYC)."]}